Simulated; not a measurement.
{"step": "Ru(C6H6)(chd)* → Ru(cyclo[CH2CHCHCHCHCH])(C6H6)* + H*", "covered_by": "O*, 12 in the cell, or 7.5 a nm²", "abbreviations": {"chd": "1,3-cyclohexadiene, C6H8", "C6H6": "benzene, C6H6"}, "face": "Ru(0001)", "about": "Part of a network of reactions for the thermal atomic layer deposition of Ru on itself. The slab was cut from the crystal at rev-vdW-DF2's lattice (a = 2.711, c = 4.276 Å), and is 6.4 Å thick, with its lowest 50% of atoms held. In rev-vdW-DF2's tests of this slab with Cl, CO and an adatom, a finer k-mesh than the energies' moved an energy of adsorption by up to 0.01 eV (0.5%), a wider cell (where the site was the same) by 0.01 eV (0.6%), and more held layers by 0.07 eV (3.3%), where the percentages are of those energies' mean size.", "method": "Plane-wave PAW DFT in our DFT code. rev-vdW-DF2 made the structures and vibrations, from starts that learned potentials proposed, and r²SCAN+rVV10, optB88-vdW and RPBE are single points on those structures. optB88-vdW is close kin to rev-vdW-DF2, so their agreement shows little. RPBE has no dispersion, so it binds large fragments too weakly, to the slab and to each other. A star marks what is adsorbed. Energies are electronic, with no zero-point energy unless they say so. PET-MAD ran with D3 dispersion. The slab is Ru100, with its lowest 50 atoms held, in a cell of 1.59 nm² by 27.5 Å, with a dipole correction. Its k-mesh is 2×2 shifted for structures and 3×3 shifted for energies, which are extrapolated from a Gaussian smearing of 0.2 eV. Each energy had a search for lower electronic states. rev-vdW-DF2's also tested for a magnet, and the other methods have spin only where it found one. In a bond or a structure the slab's atoms are marked (s) and the layer's (l), and z is from the slab's highest atom under the layer alone. Atoms count as bonded within 1.22 times the sum of their covalent radii plus 0.1 Å, and hollows of different stacking aren't told apart. Wavenumbers are with the slab held still, so by the reduced mass the stretch of a bond to one of its atoms is too low, by up to about half where that atom is much the lighter. The layer is held still too, so the stretch of a heavy atom's bond to one of its light atoms can be several times too low. The layer's copies are spectators, and whatever the equation names is added to them. Every structure has that same count, which stay whole on the slab but are arranged anew, and its energy is taken against the layer alone, as its own search arranged it, which needn't be the lowest way. What is added can squeeze the spectators into the rest of a small cell, which can cost more than on a wide face at this coverage. Only a metal atom that is added, bare or in a complex, may bond to spectators, and not if one of its ligands is their like. Any other bond to one counts as another species, and so as another step. Whether such a layer would form, or last at a process's temperature, isn't tested here. Each reactant and product is at its lowest found, in a cell of its own with the whole layer. But Ru(C6H6)(chd)* was sought by landing the free molecule, so a lower form may lie behind a barrier. A path may pass through such a form, and the values still count from the given one.", "the_layer_alone_in_rev-vdW-DF2": {"copies_by_their_bonds": {"O to 3 Ru": 12}}, "search": "The learned potential PET-MAD began 18 scans and 40 guesses with the bonds half made, tried tops in 80 further arrangements of the spectators, and refined the lowest. DFT tried 3 of its lowest paths, and a lower one may exist. Moves between sites, of the spectators too, are taken to be faster than the step.", "known_errors": ["Against 15 barriers of small molecules on Ru, Rh, Ir and NiAl, derived from measurements (three are those of functionals that match molecular beams, one of them RPBE), the mean absolute error was 0.41 eV (46% of the mean size) in rev-vdW-DF2, 0.50 (55%) in r²SCAN+rVV10, 0.35 (39%) in optB88-vdW and 0.16 (18%) in RPBE. On average rev-vdW-DF2 put the 7 from the gas 0.56 eV (77%) too low, the 5 splittings on the surface 0.29 eV (31%) too low and the 3 recombinations 0.28 eV (22%) too high. In rev-vdW-DF2, 29 differences between them of over 0.2 eV (0.87 on average) were 58% off, and 86% had the right sign. So rev-vdW-DF2 missed our pass mark (0.2 eV and 25%, with differences under 50% off and 85% right in sign). RPBE met it. Trends between faces are barely tested. No measured case had a halogen, a precursor or a large ligand, or was on Mo or a silicide.", "In all 26 whole reactions that were checked against tabulated enthalpies (of metal halides, carbonyls and RuO₄), all four methods put the way from the gaseous precursor to the film too far uphill, by a mean 1.6 to 1.9 eV a molecule (47% to 57% of the mean size). Their spread doesn't show this error, and how it's shared among the steps is unknown.", "That check is of clean faces. Among spectators only two values were checked, water's binding among O on Ru and CO's barrier to burning among O on Rh (with 0.44 of a layer, against the measured 0.5), and the mean absolute error was 0.18 eV (20% of the mean size) in rev-vdW-DF2, 0.33 (37%) in r²SCAN+rVV10, 0.18 (21%) in optB88-vdW and 0.27 (30%) in RPBE. These are too few for a pass.", "A lower arrangement may exist. A fragment that is no step's reactant has seldom had such a start.", "Of 161 random states and tops on covered faces, a search twice as long from another seed found one lower by over 0.1 eV for 29 (18%), by 1.12 eV at most, and only a higher one for 25. It found one for 1 of the 2 that had none.", "In 14 random cases with no spin in the narrower cells, VASP's r²SCAN+rVV10 gave the saddles' heights over their two ends within 0.008 eV of this program's on average (1.0% of their mean size), and 0.04 eV at worst."], "outcome": "The top is a saddle that was converged on DFT's forces, with a negative curvature along its mode. DFT relaxations from its two sides gave the structures before and after it. Those could stop at 0.05 eV/Å, so either may be a shelf and no true minimum.", "top_above_the_reactants_eV": {"covered": {"rev-vdW-DF2": 1.27, "r²SCAN+rVV10": 1.38, "optB88-vdW": 1.13, "RPBE": 0.99, "range": "0.39 eV, 33% of their mean size (0.25 eV without RPBE)"}, "clean": {"r²SCAN+rVV10": 1.35, "optB88-vdW": 1.15, "RPBE": 0.96}}, "top_above_the_free_molecule_eV": {"covered": {"rev-vdW-DF2": -0.15, "r²SCAN+rVV10": -0.39, "optB88-vdW": -0.25, "RPBE": 1.62, "range": "2.01 eV, 334% of their mean size (0.24 eV without RPBE)", "signs": "differ, but only by RPBE's"}, "clean": {"r²SCAN+rVV10": -0.8, "RPBE": 1.16}}, "rise_of_the_top_from_the_clean_face_eV": {"r²SCAN+rVV10": 0.41, "optB88-vdW": 0.25, "RPBE": 0.47, "signs": "agree"}, "rates": {"about": "By transition-state theory, at kT/h over the highest in free energy of the top and the two sides, with no tunnelling, diffusion or count of equivalent paths. Where two fragments meet, a constant is per site, and is to be multiplied by both coverages. The adsorbate's atoms vibrate harmonically on a rigid slab, with imaginary modes and those under 50 cm⁻¹ raised to that, which understates the entropy of what is loosely bound. They leave out the layer's own vibrations and the entropy of its arrangements. The products apart have no energy here, so no rise to them is counted.", "°C": [200, 300, 400], "forward": {"rev-vdW-DF2_zero_point_change_to_the_top_eV": -0.16, "rev-vdW-DF2_prefactor_over_the_top_at_300_°C_per_s": "4.9e+12", "log10_rate_constant_per_s": {"rev-vdW-DF2": [0.8, 2.9, 4.4], "r²SCAN+rVV10": [-0.4, 2.0, 3.6], "optB88-vdW": [2.3, 4.2, 5.5], "RPBE": [3.7, 5.3, 6.5], "range": [4.1, 3.3, 2.9], "range_without_RPBE": [2.7, 2.2, 1.9]}}, "from_the_gas": {"about": "Of an ideal gas that is trapped at every collision, and then either leaves or takes this step, on 15 sites a nm². It assumes a free way to where the path begins, which may be a ready hole in the layer, so the real chance may be orders of magnitude lower.", "collisions_per_site_and_s_at_10_Pa": [5000.0, 4600.0, 4200.0], "log10_chance_per_collision_if_the_way_in_is_free": {"rev-vdW-DF2": [-2.3, -2.6, -2.9], "r²SCAN+rVV10": [-0.2, -0.7, -1.2], "optB88-vdW": [-1.3, -1.8, -2.1], "RPBE": [-21.2, -18.3, -16.2], "range": [21.0, 17.6, 15.0], "range_without_RPBE": [2.1, 1.9, 1.7]}}}, "in_rev-vdW-DF2": {"apart": {"Ru(C6H6)(chd)*": "C to 1 Ru (×3)"}, "along_the_path": {"before": {"eV_against_the_top_on_the_structures_mesh": -0.75, "parting_C8–H10_Å": 1.14, "bonded": "no bond to the slab"}, "top": {"eV_against_the_top_on_the_structures_mesh": 0.0, "parting_C8–H10_Å": 1.73, "bonded": "C to 1 Ru; H to 1 Ru"}, "after": {"eV_against_the_top_on_the_structures_mesh": -0.15, "parting_C8–H10_Å": 2.27, "bonded": "C to 1 Ru; H to 3 Ru"}}, "at_the_top": {"bonds_to_the_slab_Å": {"C8–Ru(s)": [2.35], "H10–Ru(s)": [1.7]}, "own_bonds_Å": {"Ru1–C2": 2.15, "Ru1–C4": 2.13, "C2–C4": 1.43, "Ru1–C6": 2.19, "C4–C6": 1.44, "C6–C8": 1.51, "C8–C11": 1.51, "Ru1–C14": 2.18, "C2–C14": 1.43, "C11–C14": 1.51, "Ru1–C16": 2.24, "Ru1–C18": 2.27, "C16–C18": 1.42, "Ru1–C20": 2.27, "C18–C20": 1.41, "Ru1–C22": 2.23, "C20–C22": 1.42, "Ru1–C24": 2.23, "C22–C24": 1.42, "Ru1–C26": 2.24, "C16–C26": 1.42, "C24–C26": 1.42}, "bader_charge_e": 0.25, "bader_charges_e": {"Ru1": 0.64, "C2": -0.1, "C4": -0.1, "C6": -0.12, "C8": -0.13, "C11": 0.05, "C14": -0.11, "C16": -0.08, "C18": -0.08, "C20": -0.07, "C22": -0.08, "C24": -0.07, "C26": -0.06}, "work_function_eV": {"the_layer_alone": 6.06, "with_it": 4.57}, "wavenumbers_cm-1": "694i 31 36 56 61 63 101 116 141 152 224 285 325 335 350 366 388 403 406 459 460 533 555 590 604 605 633 742 777 818 828 847 859 862 884 895 911 915 922 941 967 970 991 997 999 1003 1015 1047 1096 1116 1128 1128 1133 1172 1211 1239 1305 1314 1348 1366 1374 1401 1422 1425 1426 1482 1493 1618 2830 2872 2902 3043 3064 3070 3082 3085 3089 3094 3098 3104 3108", "to_the_nearest_spectators_Å": ["H7–O(l) 2.09", "H12–O(l) 2.31", "H9–O(l) 2.39"], "structure_Å": "Ru1 0.00 0.00 4.40; C2 0.25 1.98 5.19; H3 0.16 2.17 6.26; C4 1.47 1.52 4.61; H5 2.37 1.36 5.21; C6 1.40 1.19 3.21; H7 2.28 0.70 2.80; C8 0.69 2.18 2.32; H9 1.31 3.08 2.19; H10 0.43 0.89 1.19; C11 -0.69 2.49 2.86; H12 -1.47 1.97 2.27; H13 -0.92 3.57 2.77; C14 -0.86 2.00 4.28; H15 -1.85 2.15 4.70; C16 0.77 -2.09 4.20; H17 1.69 -2.41 3.70; C18 -0.44 -2.01 3.45; H19 -0.43 -2.28 2.39; C20 -1.63 -1.53 4.04; H21 -2.53 -1.43 3.44; C22 -1.62 -1.15 5.41; H23 -2.52 -0.74 5.87; C24 -0.43 -1.27 6.18; H25 -0.43 -0.97 7.23; C26 0.77 -1.74 5.57; H27 1.69 -1.80 6.15; Ru(s) 0.69 2.05 -0.03; O(l) 3.51 0.46 1.13; O(l) -3.23 2.95 1.14; O(l) 0.74 5.15 1.16"}}, "notes": ["In RPBE the reactant lies above the free molecule at this structure, so barriers and rates from that state mean little there."], "doubts": ["The barrier to getting through the layer from the gas has no estimate here, and may be what limits this step."], "run_times": ["a search for a fragment's layers with the learned potential PET-MAD (137 atoms): 3,325 s on 16 vCPUs (AMD EPYC).", "anneals by molecular dynamics, and relaxations with a learned potential, and not DFT (112 atoms): 113 s on one shared H100.", "relaxations with a learned potential, and not DFT (112 atoms): 1 s on one shared H100.", "rev-vdW-DF2 relaxation of a slab in our DFT code, 4 runs (112 atoms): 83 to 99 s each on 16 vCPUs (AMD EPYC).", "rev-vdW-DF2 single point on a slab in our DFT code, with a search for lower electronic states, 4 runs (112 to 139 atoms): 66 to 1,491 s each on 16 vCPUs (AMD EPYC).", "a search for a fragment's poses with the learned potential PET-MAD (127 atoms): 364 s on 16 vCPUs (AMD EPYC).", "a search for a step's saddles with the learned potential PET-MAD, 2 runs (127 to 139 atoms): 2,518 to 2,531 s each on 16 vCPUs (AMD EPYC).", "a search for a fragment's poses among spectators with the learned potential PET-MAD (139 atoms): 336 s on 16 vCPUs (AMD EPYC).", "rev-vdW-DF2 search for a saddle and its ends in our DFT code, with the learned potential PET-MAD choosing the steps (139 atoms): 4,051 s on 16 vCPUs (AMD EPYC).", "r²SCAN+rVV10 single point on a slab in our DFT code, with a search for lower electronic states, 2 runs (112 to 139 atoms): 411 to 574 s each on 16 vCPUs (AMD EPYC).", "optB88-vdW single point on a slab in our DFT code, with a search for lower electronic states, 2 runs (112 to 139 atoms): 93 to 199 s each on 16 vCPUs (AMD EPYC).", "RPBE single point on a slab in our DFT code, with a search for lower electronic states, 2 runs (112 to 139 atoms): 111 to 210 s each on 16 vCPUs (AMD EPYC).", "rev-vdW-DF2 force constants of an adsorbate by finite differences in our DFT code, 5 runs (139 atoms): 1,498 to 1,906 s each on 16 vCPUs (AMD EPYC)."]}